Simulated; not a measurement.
{"material": "amorphous Sc₀.₉Mg₀.₁O₁.₂₄N₀.₁₄ on GaP", "family": "amorphous insulators on silicon, germanium and other cubic channels", "design": {"channel": "GaP", "host": "Sc", "guest": "Mg", "share": 0.1, "nitrogen": 0.1}, "what": "band alignment of amorphous Sc₀.₉Mg₀.₁O₁.₂₄N₀.₁₄ and GaP(001), as the mean of 9 stacks", "method": "A stack is periodic, with two abrupt interfaces on GaP(001), and has no native oxide, interlayer or hydrogen. No fixed charge is added. Both of the channel's faces end in Ga. The insulator has just enough extra anions to take the electrons of the faces' cut bonds. The insulator was melted and quenched between the faces by the learned potential PET-MAD, with every mass set to 25 u, under restraints that keep the channel whole, its back bonds free of anions, the anions apart and the film unpolarised. Then r²SCAN relaxed it for up to about eight steps at one k-point, with the channel's inner planes held, and lined up the two sides by the potentials at their atoms. The insulator's edges are medians over 5 cells of the glass alone, which PET-MAD quenched and r²SCAN relaxed. They are from PBE0 with 1/ε∞ of exact exchange, in one snapshot of PET-MAD's zero-point and 300 K vibrations. The channel's edges are HSE06's at r²SCAN's lattice, with the valence edge raised as spin–orbit coupling raises r²SCAN's. The code is our DFT code, but for the channel's lattice and spin–orbit shift and the glass's ε∞, which are VASP's. VASP is version 6.6.1, in our patched build r9 for the channel, and our patched build r10 for the permittivity. Stacks and cells of the glass are tested by their structures, with limits of our own, and those that fail are left out of the means. A stack fails if no chain of bonds leads through its insulator, if it holds a molecule of N₂, or if it partly crystallised. A cell of the glass fails for either of the last two reasons, and also counts as partly crystallised if neighbouring cations' bond-order vectors q₆ overlap by over 0.5 on average. One with a bond between two anions is also run in r²SCAN on 2×2×2 k-points, and fails unless it has a gap of at least 0.5 eV there. Any that fail several tests are counted under only one. The method's own check against measurements was made without these tests. PET-MAD gives forces in two ways, as the gradient of its energy and by a quicker direct prediction, which needn't agree with it. The glass alone was quenched with the gradient. The stacks, and the glasses in the method's own check against measurements, were quenched with the direct forces. On average, the middles of the stacks' films are 93% as dense as the glass. The optical permittivity is from r²SCAN in VASP.", "check_against_measurements": {"summary": "This method failed its check, against internal photoemission from one group on 12 channels and photoemission from seven groups on silicon. Between channels, a change in the insulator's conduction edge over the channel's valence edge was 0.68 eV off (root mean square), where 0.5 was allowed and predicting no change gives 0.70. A change of insulator was 0.69 eV off for electrons, against 0.64, and 0.87 for holes, against 0.92. Without silica, both were about twice as far off as predicting no change. Against internal photoemission, the conduction edges of insulators other than silica lay 0.5 eV too low on silicon, on average, and 0.5 eV too high on germanium. Barriers for holes were 0.7 eV too high on average, and Al₂O₃'s and HfO₂'s on silicon 0.9 to 2.3 eV too high. Nine of the alloy channels weren't compared, SiGe among them. The channel's gap, which the barrier for electrons subtracts, is unchecked, as are the density, the permittivity and the bonds.", "properties": {}}, "caveats": ["The potential feels no long-range field, and it sets where the ions near the interface end up, and so the interface's dipole. Melting eight pairs again in r²SCAN moved their mean barriers by up to 0.7 eV, and the standard errors leave that out.", "A stack has a gap if r²SCAN gives it over 0.3 eV at its one k-point. The others are averaged in, and the mean is unsound if they are the majority.", "By our own rule, a cell is partly crystallised if its cations' strongest Bragg peak is over half a perfect crystal's. Glassy ones have 0.15 to 0.4 of it, and some lie between.", "The hybrid's gaps of these glasses can miss those of real films by about 2 eV either way. Silica's is 9.9 eV against a measured 8.9 (Afanas'ev and Stesmans, 2000)."], "percent_of_stacks_with_a_gap": 100.0, "channel_gap_ev": 2.237, "values": {"electron_barrier_ev": 1.273, "hole_barrier_ev": 1.553, "insulator_gap_ev": 5.063, "density_g_cm3": 3.594, "optical_permittivity": 4.354}, "standard_errors_of_sampling": {"electron_barrier_ev": 0.074, "hole_barrier_ev": 0.066, "insulator_gap_ev": 0.046, "density_g_cm3": 0.03, "optical_permittivity": 0.037}, "standard_deviation_between_stacks_ev": 0.155, "with_the_glass_edges_from": {"r2scan": {"electron_barrier_ev": 0.592, "hole_barrier_ev": 0.732}, "hse06": {"electron_barrier_ev": 1.042, "hole_barrier_ev": 1.293}, "dielectric_dependent_pbe0_at_rest": {"electron_barrier_ev": 1.338, "hole_barrier_ev": 1.564}}, "tests_of_the_structures": {"stacks": {"calculated": 10, "passed": 9, "partly_crystallised": 1}, "cells_of_the_glass": {"calculated": 6, "passed": 5, "partly_crystallised": 1}}, "definitions": "The barrier for holes is the channel's valence edge less the insulator's, and that for electrons is the insulator's conduction edge less the channel's. By our own rule, the glass's valence edge passes over one filled level for every 20 anions, which in oxides usually puts it 0.2 to 0.7 eV under the highest, and with nitrogen can put it further. Its conduction edge passes over up to as many empty levels that are spread over fewer than ten atoms.", "run_times": ["r²SCAN and HSE06 on the channel's crystal in our DFT code (8 atoms): 15 s on 16 vCPUs (AMD EPYC).", "melt and quench of the insulator on the channel with PET-MAD, 10 runs (226 atoms): 591 to 1,302 s each on 16 vCPUs (AMD EPYC, Intel Xeon).", "r²SCAN relaxation of the stack in our DFT code, 10 runs (226 atoms): 147 to 537 s each on 16 vCPUs (Intel Xeon).", "melt, quench and vibrations of the glass with PET-MAD, on its energy's gradient, 6 runs (114 atoms): 2,587 to 3,661 s each on 4 vCPUs (AMD EPYC, Intel Xeon).", "r²SCAN relaxation of the glass in our DFT code, 6 runs (114 atoms): 197 to 869 s each on 16 vCPUs (Intel Xeon).", "levels of the glass in our DFT code, once with HSE06 and twice with dielectric-dependent PBE0, 6 runs (114 atoms): 261 to 738 s each on 16 vCPUs (AMD EPYC, Intel Xeon)."]}